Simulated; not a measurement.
{"formula": "Sc2CuAl", "space_group": "P4/mmm", "property": "surface energy and work function", "of": {"face": "(1 0 0)", "termination": "half a plane of CuAl, with 2 Sc at 1.62 Å beneath it as cut"}, "method": {"name": "r²SCAN on a slab", "program": "dft", "known_error": "In our r²SCAN tests, work functions were 0.2 eV too low on average and up to 0.7 (37 faces of 16 crystals), and five elements' mean surface energies within 21% of measurement; compounds' are untested."}, "notes": ["The surface stress is rough: in our test on one face of a metal, it went from 0.8 to 1.9 N/m with the mesh and the thickness.", "The cut leaves half of one plane on each side, and a face that ends in a whole plane can have very different values.", "The slab is bare and stoichiometric. A learned potential (PET-OMat) chose its cut and starting positions, from which r²SCAN relaxed it. A reconstruction may have been missed, and no other thickness was tried."], "caution": "The crystal's structure or ground state is in some doubt; see the notes after the results.", "values": {"surface_energy_J_per_m2": 1.64, "work_function_eV": 3.88, "tensile_surface_stress_averaged_over_directions_N_per_m": 1.4, "outer_atoms_move_out_from_slab_middle_A": {"Cu": -0.19, "Al": -0.39}}, "structure": {"cell": {"a": 3.247, "c": 6.915}, "sites": [["Sc", "2g", 0, 0, 0.2313], ["Cu", "1c", 0.5, 0.5, 0], ["Al", "1d", 0.5, 0.5, 0.5]], "relaxed_in": "r²SCAN", "starting_structure": "a calculated one from the Alexandria database", "slab": {"atoms": 40, "thickness_A": 16.2, "surface_cell": {"a": 3.25, "b": 13.83, "gamma": 90.0}}}, "ground_state": {"method": "r²SCAN", "program": "dft", "energy_above_hull_meV_per_atom": 13, "magnetic_order": "none"}, "notes_on_the_results": {"notes": ["The cut breaks 17.8 Sc–Al (2.95 Å), 17.8 Sc–Cu (2.80 Å), 8.9 Sc–Sc (3.25 Å), 4.5 Al–Al (3.25 Å) and 4.5 Cu–Cu (3.25 Å) bonds per nm², for the two new faces together.", "Another cut of this face gives 1.72 J/m², as the mean of its two sides.", "The remaining notes are on the crystal's structure and ground state.", "Learned potentials relaxed some other structures of this formula and put them higher, and DFT didn't calculate them, so one may still be lower."]}, "run_times": {"this_property": ["The learned potential PET-OMat, first guess at the structure, which DFT may not use (4 atoms): 10 s on 4 vCPUs (AMD EPYC).", "The learned potential PET-OMat, screening and relaxations of candidate slabs, 3 runs (at most 112 atoms): from 28 s (1 face) to 2.4 min (14 faces) on 16 vCPUs, summing to 3.5 min.", "r²SCAN relaxation in a fixed cell, 3 runs (cell with vacuum): from 40 s (28 atoms, 48 k-points, 5 steps) to 64 s (40 atoms, 36 k-points, 5 steps) on 16 vCPUs (AMD EPYC), summing to 2.4 min.", "r²SCAN relaxation in a fixed cell, 2 runs (8 atoms, 144 k-points, cell with vacuum, 4 steps): 18 to 19 s each on 4 vCPUs (AMD EPYC).", "r²SCAN single point, 3 runs (cell with vacuum): from 21 s (28 atoms, 96 k-points) to 93 s (40 atoms, 68 k-points) on 16 vCPUs (AMD EPYC), summing to 3.0 min.", "r²SCAN single point, 6 runs: from 10 s (4 atoms, 2,890 k-points) to 32 s (4 atoms, 2,784 k-points) on 4 vCPUs, summing to 2.0 min.", "Together these used 2.5 vCPU-hours.", "These runs were for 5 cuts of its faces together."]}}